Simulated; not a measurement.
{"formula": "Co4Ga3Ge", "space_group": "R3", "property": "orbital make-up of the electronic states", "method": {"name": "r²SCAN, with Löwdin's projections of the states", "program": "our DFT code", "known_error": "In our tests on 61 crystals, our DFT code and VASP agreed within 0.05 eV on a centre and 1 point on a share nine times in ten, but another choice of orbitals often changes a share by 10 to 60% of itself, and typically moves a centre by 0.1 eV, or by 0.3 for an early metal's d and 0.7 for a metal's p."}, "notes": ["Our DFT code projects the states on free atoms' orbitals, made orthogonal by Löwdin's method, and our own script averages over energy, so counts and shares are approximate.", "A shell's centre is the mean energy of the middle 80% of its filled states, over all its element's atoms, and its marks are the means around their 10% and 90% points. Its count includes its share of the bonds, so a formally empty shell has one too.", "Energies are from the Fermi level, and states are counted down to −12 eV, or −17 for Ga 4s, Ga 4p, Ge 4s and Ge 4p. A shell may have gaps between its marks, so its centre is a mean and needn't be a level. Weight in a distant band can pull a mark far out, and the centre too.", "Densities of states are of both spins, and are converged to about 5%, except beside narrow peaks and in dips. Those at the Fermi level are averaged over about 0.1 eV, so beside a steep edge they take in its tail.", "The rest of the states lies in shells that aren't named, such as most elements' outer s, or in no orbital, as between the atoms. Most metals' empty p shells aren't projected on, so their neighbours' counts and shares take in part of that weight.", "The remaining notes are on the crystal's structure and ground state.", "r²SCAN puts the magnetic metals Cr, Fe and Co too low in energy beside many of their compounds, so one that has been made can seem unstable, most of all where that element is among its competing phases.", "r²SCAN can give a metal moments that are too large, or that the real one lacks, and can choose the wrong order."], "values": {"filled_shells": {"Co 3d": {"electrons_per_atom": 7.9, "centre_eV": -1.74, "lower_mark_eV": -3.6, "upper_mark_eV": -0.5}, "Ga 4s": {"electrons_per_atom": 1.1, "centre_eV": -6.95, "lower_mark_eV": -10.4, "upper_mark_eV": -2.5}, "Ga 4p": {"electrons_per_atom": 2.3, "centre_eV": -4.16, "lower_mark_eV": -9.3, "upper_mark_eV": -1.1}, "Ge 4s": {"electrons_per_atom": 1.3, "centre_eV": -9.15, "lower_mark_eV": -11.7, "upper_mark_eV": -3.6}, "Ge 4p": {"electrons_per_atom": 2.9, "centre_eV": -4.34, "lower_mark_eV": -8.2, "upper_mark_eV": -1.4}}, "states_at_the_fermi_level_per_eV_per_atom": 0.77, "mean_states_per_eV_per_atom_in_ranges_from_the_fermi_level": {"−1.5 to 0 eV": 1.37, "−0.3 to 0 eV": 0.81, "0 to 0.3 eV": 0.41, "0 to 1.5 eV": 0.39}, "shares_at_the_fermi_level_percent": {"Co 3d": 87, "Ga 4p": 6, "Ge 4p": 2, "Ga 4s": 2, "Ge 4s": 1, "the rest": 3}, "states_at_the_fermi_level_per_eV_per_atom_of_its_element": {"Co 3d": 1.34, "Ga 4s": 0.033, "Ga 4p": 0.13, "Ge 4s": 0.031, "Ge 4p": 0.12}}, "structure": {"cell": {"a": 6.539, "c": 7.891}, "sites": [["Co", "3a", 0, 0, 0], ["Co", "9b", 0.0229, 0.263, 0.4865], ["Ga", "9b", 0.1082, 0.7076, 0.917], ["Ge", "3a", 0, 0, 0.705]], "relaxed_in": "r²SCAN", "starting_structure": "a calculated one from the Materials Project"}, "ground_state": {"method": "r²SCAN", "program": "our DFT code", "energy_above_hull_meV_per_atom": 50, "magnetic_order": "ferromagnetic"}, "notes_on_the_results": {"notes": ["Within 1.5 eV of the Fermi level the density of states, per eV and atom and averaged over about 0.1 eV, is highest (2.07) at the lower end of that range. Within 1.5 eV of the Fermi level it is lowest (0.13) at +0.55 eV."]}, "run_times": {"this_property": ["Our DFT code, r²SCAN single point with density of states (8 atoms, 8×8×8 k-mesh, 14×14×14 k-mesh for the density of states, spin-polarised): 85 s on 16 vCPUs (AMD EPYC)."]}}